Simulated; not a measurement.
{"formula": "BiScO3", "space_group": "C2/c", "property": "point defect", "of": {"defect": "Pb on Bi's site"}, "method": {"name": "HSE06 supercell at one k-point, with the atoms held where r²SCAN left them after a search in PBEsol, and corrected for its size", "program": "VASP 6.6.1, with our DFT code for the band gap and the permittivities, and pydefect 0.10.1 for the correction", "known_error": "Only two deep acceptors' levels were checked, which were 0.06 and 0.13 eV deeper than measured."}, "notes": ["Spin–orbit coupling is left out, and could move a level in the 6p shell of Pb by half an eV or more, though hardly one in its 6s shell.", "Only the nearest neighbours are listed, so longer bonds may be left out.", "In such a compound of Bi, HSE06's gap may be too wide as well as too narrow, and the levels' depths err with it.", "The remaining notes are on the crystal's structure and ground state.", "With spin–orbit coupling a gap in r²SCAN is usually too narrow, so it needn't be nearer the real one than the gap without."], "values": {"host_band_gap_eV": 3.89, "stable_charges": [1, -1], "transition_levels": [{"charges": "+1/-1", "above_valence_band_eV": 1.23, "below_conduction_band_eV": 2.66}]}, "structure": {"cell": {"a": 9.889, "b": 5.834, "c": 10.063, "beta": 108.47}, "sites": [["Bi", "8f", 0.1354, 0.1826, 0.6337], ["Sc", "4c", 0.25, 0.25, 0], ["Sc", "4e", 0, 0.2479, 0.25], ["O", "8f", 0.0809, 0.182, 0.082], ["O", "8f", 0.1474, 0.0317, 0.8344], ["O", "8f", 0.1602, 0.4642, 0.3673]], "relaxed_in": "r²SCAN", "starting_structure": "a calculated one from the Materials Project"}, "ground_state": {"method": "r²SCAN", "program": "our DFT code", "energy_above_hull_meV_per_atom": 25, "magnetic_order": "none"}, "notes_on_the_results": {"notes": ["Charges from +1 to −1 were calculated, in a supercell of 60 atoms whose images lie 9.9 Å apart. There, at one mean-value k-point, away from Γ, VASP relaxed eight defect structures with PBEsol, and then, with r²SCAN, the best at each charge that the defect held. A relaxation stops, often at its first step in the second functional, once it is predicted to gain under 4 meV more in the first or 8 meV in the second, and that gain is counted. One that runs out of steps may have up to 50 meV left. The size correction (after Kumagai and Oba) uses a static permittivity of 22 to 55 by axis. Of two sites it is on the one that is lowest at a charge of −1, by 0.00 eV in PBEsol. Its other charges were started only there, and on another site its levels may differ.", "VASP then ran HSE06 on four of the defect's structures and on the perfect cell, with the atoms held. Those are the states that were stable in r²SCAN or might become so, and the hybrid hasn't tested any other charge. The valence-band top is the perfect cell's highest level, moved by r²SCAN's step from its k-point to the true top, and the gap of 3.9 eV is HSE06's by our DFT code. These values leave out spin–orbit coupling, which narrows the ground state's gap by 0.28 eV.", "As the Fermi level rises through the gap, the defect's charge goes from +1 to −1. (+1/−1) lies 1.23 eV above the valence-band top and 2.66 eV below the conduction-band bottom. It takes more than one electron at once (negative U), and there the charge 0 lies 0.20 eV higher.", "Counting from the valence-band top, the study from r²SCAN's energies, in the same gap, has (+1/−1) at 1.21 eV.", "At a charge of −1, it has 4 O at 2.35 to 2.58 Å, where Bi had 4 O at 2.17 to 2.52 Å. At a charge of +1, it has 5 O at 2.14 to 2.27 Å, where Bi had 4 O at 2.17 to 2.52 Å.", "The remaining notes are on the crystal's structure and ground state.", "The crystal's relaxation began in space group Cc with 20 atoms in the primitive cell, and ended within 0.03 Å of the higher symmetry of space group C2/c.", "Without spin–orbit coupling, a wide gap in r²SCAN of an oxide of Bi is typically within about 10% of the measured edge of absorption."]}, "run_times": {"this_property": ["Our DFT code, r²SCAN single point (20 atoms, 32 k-points): 11 s on 4 vCPUs (AMD EPYC).", "Our DFT code, r²SCAN single point (20 atoms, 192 k-points): 18 s on 16 vCPUs (AMD EPYC).", "Our DFT code, HSE06 single point with band energies (20 atoms, 24 k-points, bands at 1 k-point): 76 s on 16 vCPUs (AMD EPYC).", "Our DFT code, r²SCAN single point with band energies (20 atoms, 64 k-points, bands at 4 k-points): 17 s on 4 vCPUs (AMD EPYC).", "Our DFT code, r²SCAN DFPT Γ-point phonons, permittivity and Born charges with their ground state (20 atoms, 32 k-points, further k-points of its own for the field's response): 2.5 min on 4 vCPUs (AMD EPYC 9R45).", "Our DFT code, r²SCAN DFPT Γ-point phonons with their ground state (20 atoms, 147 k-points): 7 s on one H100 GPU.", "pydefect, finite-size charge corrections, 18 runs: 2 to 4 s each on 4 vCPUs, summing to 42 s.", "Its runs, timed or not, include those on the perfect crystal, and the semilocal search for the defect's structures."]}}